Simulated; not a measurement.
{"formula": "CdSe", "space_group": "F-43m", "property": "surface energy and band edges", "of": {"face": "(2 1 1)", "terminations": ["CdSe, with CdSe at 1.25 Å beneath it as cut", "CdSe, with CdSe at 1.25 Å beneath it as cut"]}, "method": {"name": "r²SCAN+rVV10 on a slab", "program": "dft"}, "notes": ["The cut breaks 8.8 Cd–Se (2.64 Å) bonds per nm², for the two new faces together.", "The slab's two sides end in the same planes, but their atoms may lie differently, so its energy and stress are their means, and any pair of numbers has one for each.", "The slab is bare and stoichiometric. A learned potential (PET-OMat) chose its cut."], "caution": "Some of these results are doubtful; see the notes after them.", "structure": {"cell": {"a": 6.102}, "sites": [["Cd", "4a", 0, 0, 0], ["Se", "4c", 0.25, 0.25, 0.25]], "relaxed_in": "r²SCAN+rVV10", "starting_structure": "a calculated one from the Materials Project", "slab": {"atoms": 36, "thickness_A": 22.4, "surface_cell": {"a": 4.31, "b": 10.57, "gamma": 90.0}}}, "values": {"mean_surface_energy_J_per_m2": null, "ionisation_energy_eV": null, "electron_affinity_eV": null}, "ground_state": {"method": "r²SCAN+rVV10", "program": "dft", "energy_above_hull_meV_per_atom": 0, "magnetic_order": "none"}, "notes_on_the_results": {"notes": ["As cut, the slab has an electric field inside, from a polar cut or from charge that passes between its sides, and it wasn't relaxed. Another termination of this face needn't have one. Such a field tilts a slab's levels, and makes its energy depend on its thickness. So its figures are unreliable, and none is given as a value.", "The remaining notes are on the crystal's structure and ground state.", "At its size, the gap in r²SCAN+rVV10 is typically 20 to 40% too narrow, by our tests, and can be under half the real one."], "on_the_method": {"known_error": "None applies, since it gives no value."}}, "run_times": {"this_property": ["The learned potential PET-OMat, screening and relaxations of candidate slabs, 4 runs (at most 128 atoms): from 20 s (1 face) to 1.7 min (7 faces) on 16 vCPUs (AMD EPYC), summing to 4.2 min.", "r²SCAN+rVV10 relaxation in a fixed cell, 4 runs (cell with vacuum): from 38 s (14 atoms, 12 k-points, 4 steps) to 2.0 min (20 atoms, 12 k-points, 5 steps) on 16 vCPUs, summing to 4.8 min.", "r²SCAN+rVV10 single point, 10 runs: from 5 s (2 atoms, 240 k-points) to 2.7 min (20 atoms, 20 k-points, cell with vacuum) on 4 vCPUs, summing to 7.2 min.", "r²SCAN+rVV10 single point, 9 runs: from 26 s (2 atoms, 3,666 k-points) to 8.2 min (30 atoms, 78 k-points, cell with vacuum) on 16 vCPUs, summing to 22 min.", "r²SCAN+rVV10 single point (72 atoms, 42 k-points, cell with vacuum): 8.1 min on 32 vCPUs (AMD EPYC).", "r²SCAN+rVV10 single point with band energies, 2 runs (cell with vacuum): 61 s (28 atoms, 16 k-points, bands at 16 k-points) and 62 s (20 atoms, 20 k-points, bands at 26 k-points) on 16 vCPUs (AMD EPYC).", "r²SCAN+rVV10 single point with band energies, 2 runs (2 atoms, bands at 1 k-point): 2 s (7×7×7 k-mesh) and 2 s (5×5×5 k-mesh) on 4 vCPUs.", "HSE06 single point with band energies (2 atoms, 7×7×7 k-mesh, bands at 1 k-point): 20 s on 16 vCPUs (Intel Xeon).", "HSE06 single point, 2 runs (cell with vacuum): 2.0 min (14 atoms, 6 k-points) and 2.4 min (20 atoms, 4 k-points) on 16 vCPUs (AMD EPYC).", "Together these used 15 vCPU-hours.", "These runs were for 5 cuts of its faces together."]}}